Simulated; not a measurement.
{"material": "amorphous SiO₂/largely crystalline HfO₂ with an oxide layer of 75% Po and 25% Lu", "family": "dipole layers between amorphous silica and largely crystalline hafnia", "design": {"dopant": "Lu", "codopant": "Po", "share": 75}, "added_cations_1e14_per_cm2": {"Lu": 1.81, "Po": 5.44}, "method": "Learned potentials made this structure. NEP89 quenched the two films, and PET-MAD relaxed them, and then, with every mass set to 25 u, melted the middle of the stack at 5000 K, held it at 3200 K for 4.5 ps, cooled it to 1400 K in 9 ps and then to 100 K, and relaxed it. r²SCAN at 500 eV (PAW, Γ point, dipole correction) then relaxed it for up to 12 steps, towards 0.12 eV/Å. Atoms tagged 0 stayed where the potentials put them, and those tagged 2 moved as one body. The undoped stacks' and crystalline oxides' values were calculated beforehand in the DFT code, with the same PAW files. A threshold shift is the vacuum step of a blank, which is the same stack with a layer of HfO₂, less this stack's.", "check_against_measurements": "This method missed its check: for six elements, differences between mean shifts were 0.32 V off, where 0.25 was allowed and predicting no change gives 0.44. That supports a large change's direction, and not its size. The other quantities are unchecked. No measured shift was compared for Lu. No measured shift was compared for Po.", "limits": "There is no silicon channel, gate metal or fixed charge, and the layer was put at the interface by hand. The potentials have no explicit long-range electrostatics. PET-MAD's energies favour large dipoles more than r²SCAN's do, so it probably exaggerates differences between layers. The slab's free faces can set its gap. The melt's height is fixed by an assumed volume for each oxide, which the added thickness mostly repeats.", "note": "This is one small glass. Its step scatters from glass to glass by 0.6 to 1.2 V, depending on the layer, so only the mean of many is a prediction. A state's shares are as the DFT code divides it among the atoms, and another division would give other shares.", "zero_of_the_shifts": "The blank only adds HfO₂ to HfO₂, which should shift nothing, yet its vacuum step lies 0.26 ± 0.05 V from that of the stack with no layer, for an unknown cause. So the zero of these shifts is unsure by about that much, and those from the blank were mostly more negative than the measured ones.", "threshold_shift_of_all_cells_V": {"mean": -0.796, "standard_error": 0.071, "cells": 125, "mean_from_the_stack_with_no_layer": -0.527}, "r2SCAN": {"vacuum_step_hafnia_less_silica_eV": -0.842, "slab_gap_eV": 2.828, "highest_filled_state_shares": {"O": 0.96, "Si": 0.0, "Hf": 0.04, "Po": 0.0, "Lu": 0.0}, "lowest_empty_state_shares": {"O": 0.44, "Si": 0.01, "Hf": 0.01, "Po": 0.54, "Lu": 0.0}, "threshold_shift_V": -0.124, "largest_force_left_eV_per_angstrom": 0.039, "dopants": {"Lu": {"effective_coordination_number": 6.06, "oxygen_bond_angstrom": 2.237, "share_of_its_oxygens_on_Si": 0.25, "share_of_its_oxygens_on_Hf": 0.92}, "Po": {"effective_coordination_number": 3.97, "oxygen_bond_angstrom": 2.111, "share_of_its_oxygens_on_Si": 0.6, "share_of_its_oxygens_on_Hf": 0.3}}, "Si_O_Si_bridges": 38, "oxygens_on_one_Si": 21, "O_O_bonds": 0}, "HSE06_on_that_structure": {"vacuum_step_hafnia_less_silica_eV": -0.936, "slab_gap_eV": 3.802}, "structure_from_the_learned_potentials": {"cell_angstrom": [10.5, 10.5, 29.0], "elements": "O Si Si Si O O O Si O O O O O O O Si O O Si Si O O Si O O Si O O Si O Si O Si O Si O O O Si O O O O O Si Si O O O Si O O O O Si O O Si O O O O O Si O Si O Si Si Si O O O O Hf O O O Hf Hf O Hf O Hf Hf O O Hf O O O O Hf O O O O Hf Hf O O O Hf O O Hf O O O O Hf O Hf Hf O O Hf Hf Hf O O O O O O O O O Hf O O Hf Hf Hf Hf O O O O Hf O O O O O Po O Po O Po O O Po O Po O O Lu O O O O Lu O O O Po", "tags": "00010101100101010011101101110001011110000001000010010101011110101100010112121211111222221212111212222222112122211212121121221211112122121122211111111111111111111111111", "positions_angstrom": [[7.743, 0.365, 5.365], [9.655, 6.299, 7.984], [7.18, 1.645, 6.24], [9.066, 6.201, 13.47], [1.966, 5.513, 5.567], [2.914, 4.015, 9.562], [10.245, 7.582, 7.199], [1.633, 8.989, 9.987], [0.3, 9.951, 10.12], [6.762, 8.245, 5.171], [7.498, 1.3, 7.818], [9.182, 6.086, 11.86], [8.402, 5.485, 7.334], [2.599, 9.451, 11.257], [0.429, 5.288, 7.906], [1.532, 2.938, 16.859], [3.124, 0.401, 6.592], [3.268, 7.054, 7.33], [7.588, 8.759, 13.932], [5.804, 2.346, 15.053], [7.819, 7.176, 13.77], [9.973, 4.476, 5.614], [8.029, 4.096, 15.301], [1.757, 5.473, 13.936], [5.882, 6.712, 7.158], [9.04, 3.591, 18.014], [6.465, 7.63, 20.353], [7.311, 9.962, 9.88], [1.796, 0.036, 7.462], [5.55, 1.588, 6.041], [4.544, 6.226, 7.916], [1.428, 7.473, 10.46], [3.195, 3.532, 8.008], [9.136, 6.7, 9.428], [8.136, 6.24, 10.607], [10.358, 6.846, 14.159], [9.282, 4.825, 19.039], [1.057, 1.199, 8.356], [6.973, 10.341, 8.367], [4.412, 6.795, 5.032], [4.245, 4.676, 7.534], [9.366, 8.758, 5.18], [4.045, 2.17, 8.117], [1.741, 1.517, 10.999], [7.913, 9.271, 5.76], [8.308, 4.665, 5.936], [7.144, 5.593, 5.133], [2.264, 9.379, 8.507], [5.522, 0.816, 15.46], [2.872, 6.86, 5.752], [5.365, 10.351, 8.009], [4.457, 6.227, 9.558], [7.734, 9.245, 7.409], [10.21, 1.478, 13.48], [6.051, 6.814, 5.546], [5.335, 2.748, 13.556], [7.751, 3.126, 5.91], [6.776, 9.026, 11.091], [8.697, 9.667, 14.731], [4.824, 4.436, 11.572], [1.441, 6.44, 18.085], [1.903, 3.441, 6.996], [8.767, 4.652, 13.942], [0.908, 4.65, 6.473], [9.91, 2.052, 10.478], [3.753, 5.075, 10.464], [0.64, 10.018, 6.491], [0.274, 8.526, 6.0], [4.538, 0.976, 7.159], [0.538, 1.05, 9.905], [1.712, 7.989, 5.362], [7.489, 9.468, 12.475], [7.277, 3.605, 17.868], [2.132, 5.876, 22.147], [6.784, 2.333, 19.472], [10.105, 2.38, 21.941], [8.844, 2.137, 18.967], [2.133, 9.376, 22.15], [3.108, 2.356, 19.991], [5.617, 4.847, 17.22], [4.858, 6.728, 16.351], [7.783, 5.849, 19.874], [4.178, 5.494, 18.558], [3.598, 9.375, 23.547], [6.263, 0.632, 22.446], [7.378, 2.383, 22.148], [4.85, 5.881, 21.963], [6.263, 7.63, 22.446], [1.833, 4.386, 16.288], [4.893, 0.629, 23.92], [10.069, 7.489, 16.768], [7.709, 4.132, 23.964], [7.687, 9.231, 19.912], [7.012, 9.023, 18.072], [1.307, 9.611, 18.342], [7.375, 9.381, 22.151], [1.268, 7.699, 20.327], [3.598, 2.374, 23.548], [8.855, 2.38, 23.528], [10.148, 7.63, 23.895], [7.707, 0.633, 23.963], [10.104, 5.879, 21.94], [3.597, 5.875, 23.545], [4.85, 9.38, 21.964], [3.682, 7.87, 19.639], [0.034, 0.887, 18.626], [2.45, 7.624, 23.964], [6.745, 0.511, 20.388], [2.45, 4.125, 23.963], [4.894, 7.626, 23.921], [1.019, 0.625, 22.428], [4.354, 9.494, 16.941], [2.632, 6.025, 19.611], [1.018, 4.125, 22.426], [1.39, 0.882, 20.261], [2.45, 0.625, 23.968], [4.487, 1.045, 17.4], [8.855, 5.879, 23.528], [0.017, 7.952, 18.599], [6.708, 4.16, 20.414], [10.149, 4.127, 23.896], [8.969, 7.512, 19.804], [10.146, 0.63, 23.896], [4.894, 4.129, 23.922], [3.834, 0.371, 19.345], [4.851, 2.382, 21.965], [3.958, 6.981, 13.424], [2.255, 7.77, 15.449], [2.565, 9.452, 19.919], [6.371, 1.088, 17.853], [2.133, 2.374, 22.15], [4.246, 8.281, 15.231], [1.018, 7.626, 22.426], [8.854, 9.379, 23.528], [1.012, 6.346, 15.94], [7.377, 5.88, 22.149], [2.149, 4.096, 20.223], [2.582, 2.183, 17.92], [7.708, 7.63, 23.962], [6.263, 4.131, 22.446], [10.104, 9.38, 21.941], [9.214, 4.102, 16.41], [9.421, 9.889, 19.15], [7.451, 2.549, 15.11], [1.414, 1.753, 15.732], [6.643, 3.266, 11.682], [6.714, 4.974, 15.516], [0.645, 2.814, 12.198], [2.695, 5.486, 11.664], [2.002, 7.278, 12.693], [0.224, 2.898, 17.867], [7.087, 7.468, 10.815], [3.974, 0.216, 12.064], [4.874, 3.062, 16.226], [3.621, 4.588, 13.612], [5.802, 1.868, 10.683], [9.606, 0.549, 16.694], [5.28, 7.736, 18.263], [3.59, 9.739, 13.767], [7.322, 4.866, 10.361], [2.579, 2.888, 13.066], [6.786, 6.15, 18.221], [7.308, 10.295, 16.405], [4.808, 2.733, 19.039], [5.184, 9.254, 11.278], [6.3, 8.882, 14.903], [0.191, 0.182, 15.022]]}, "structure_after_r2SCAN": {"cell_angstrom": [10.5, 10.5, 29.0], "elements": "O Si Si Si O O O Si O O O O O O O Si O O Si Si O O Si O O Si O O Si O Si O Si O Si O O O Si O O O O O Si Si O O O Si O O O O Si O O Si O O O O O Si O Si O Si Si Si O O O O Hf O O O Hf Hf O Hf O Hf Hf O O Hf O O O O Hf O O O O Hf Hf O O O Hf O O Hf O O O O Hf O Hf Hf O O Hf Hf Hf O O O O O O O O O Hf O O Hf Hf Hf Hf O O O O Hf O O O O O Po O Po O Po O O Po O Po O O Lu O O O O Lu O O O Po", "tags": "00010101100101010011101101110001011110000001000010010101011110101100010112121211111222221212111212222222112122211212121121221211112122121122211111111111111111111111111", "positions_angstrom": [[7.743, 0.365, 5.365], [9.655, 6.299, 7.984], [7.18, 1.645, 6.24], [9.124, 6.359, 13.424], [1.966, 5.513, 5.567], [2.92, 4.041, 9.56], [10.245, 7.582, 7.199], [1.667, 9.024, 10.006], [0.357, 10.018, 10.186], [6.762, 8.245, 5.171], [7.498, 1.3, 7.818], [9.204, 6.238, 11.821], [8.402, 5.485, 7.334], [2.727, 9.528, 11.176], [0.429, 5.288, 7.906], [1.576, 3.22, 16.76], [3.124, 0.401, 6.592], [3.268, 7.054, 7.33], [7.731, 8.933, 13.906], [5.861, 2.584, 14.966], [7.911, 7.335, 13.832], [9.973, 4.476, 5.614], [8.061, 4.314, 15.234], [1.886, 5.68, 13.925], [5.882, 6.712, 7.158], [9.093, 3.9, 17.918], [6.492, 7.974, 20.191], [7.349, 9.98, 9.863], [1.796, 0.036, 7.462], [5.55, 1.588, 6.041], [4.544, 6.226, 7.916], [1.442, 7.536, 10.518], [3.195, 3.532, 8.008], [9.143, 6.779, 9.398], [8.153, 6.319, 10.58], [10.446, 6.996, 14.057], [9.319, 5.14, 18.938], [1.057, 1.199, 8.356], [6.973, 10.341, 8.367], [4.412, 6.795, 5.032], [4.245, 4.676, 7.534], [9.366, 8.758, 5.18], [4.045, 2.17, 8.117], [1.798, 1.607, 10.991], [7.913, 9.271, 5.76], [8.308, 4.665, 5.936], [7.144, 5.593, 5.133], [2.264, 9.379, 8.507], [5.55, 1.059, 15.353], [2.872, 6.86, 5.752], [5.365, 10.351, 8.009], [4.482, 6.267, 9.539], [7.734, 9.245, 7.409], [10.344, 1.56, 13.358], [6.051, 6.814, 5.546], [5.455, 2.95, 13.446], [7.751, 3.126, 5.91], [6.86, 9.08, 11.108], [8.832, 9.863, 14.682], [4.924, 4.455, 11.455], [1.529, 6.803, 17.951], [1.903, 3.441, 6.996], [8.808, 4.802, 13.852], [0.908, 4.65, 6.473], [9.962, 2.149, 10.47], [3.799, 5.103, 10.437], [0.64, 10.018, 6.491], [0.274, 8.526, 6.0], [4.538, 0.976, 7.159], [0.568, 1.109, 9.92], [1.712, 7.989, 5.362], [7.717, 9.53, 12.399], [7.328, 3.913, 17.736], [2.102, 6.237, 21.985], [6.819, 2.67, 19.349], [10.075, 2.741, 21.778], [8.874, 2.448, 18.845], [2.103, 9.737, 21.988], [3.167, 2.714, 19.878], [5.653, 5.134, 17.142], [4.899, 7.001, 16.223], [7.82, 6.191, 19.748], [4.235, 5.861, 18.461], [3.568, 9.736, 23.385], [6.233, 0.993, 22.283], [7.348, 2.744, 21.986], [4.82, 6.242, 21.801], [6.233, 7.991, 22.284], [1.908, 4.676, 16.236], [4.863, 0.99, 23.758], [10.154, 7.819, 16.622], [7.678, 4.493, 23.802], [7.734, 9.577, 19.788], [7.056, 9.363, 17.949], [1.364, 9.966, 18.18], [7.345, 9.742, 21.988], [1.287, 8.064, 20.168], [3.568, 2.735, 23.385], [8.825, 2.741, 23.366], [10.117, 7.991, 23.733], [7.677, 0.994, 23.801], [10.074, 6.24, 21.778], [3.567, 6.236, 23.383], [4.82, 9.741, 21.802], [3.723, 8.227, 19.53], [0.089, 1.22, 18.522], [2.42, 7.985, 23.802], [6.764, 0.854, 20.236], [2.42, 4.486, 23.801], [4.864, 7.987, 23.758], [0.988, 0.986, 22.266], [4.377, 9.757, 16.827], [2.691, 6.389, 19.51], [0.988, 4.486, 22.263], [1.426, 1.22, 20.124], [2.42, 0.986, 23.806], [4.517, 1.338, 17.295], [8.825, 6.24, 23.366], [0.059, 8.314, 18.461], [6.701, 4.52, 20.249], [10.118, 4.488, 23.734], [8.996, 7.853, 19.636], [10.116, 0.991, 23.734], [4.864, 4.49, 23.759], [3.882, 0.719, 19.233], [4.821, 2.743, 21.802], [4.065, 7.189, 13.366], [2.289, 8.056, 15.205], [2.606, 9.803, 19.8], [6.402, 1.422, 17.722], [2.103, 2.735, 21.987], [4.346, 8.562, 15.126], [0.988, 7.987, 22.263], [8.824, 9.74, 23.366], [1.099, 6.623, 15.879], [7.347, 6.241, 21.986], [2.216, 4.447, 20.06], [2.615, 2.454, 17.801], [7.678, 7.991, 23.8], [6.233, 4.492, 22.284], [10.073, 9.741, 21.778], [9.267, 4.402, 16.313], [9.465, 10.22, 19.004], [7.514, 2.748, 15.071], [1.429, 2.05, 15.615], [6.727, 3.332, 11.596], [6.725, 5.174, 15.392], [0.722, 2.936, 12.137], [2.815, 5.577, 11.665], [2.101, 7.465, 12.768], [0.273, 3.215, 17.771], [7.066, 7.505, 10.814], [4.037, 0.349, 11.96], [4.888, 3.334, 16.074], [3.697, 4.751, 13.506], [5.919, 1.884, 10.652], [9.656, 0.866, 16.575], [5.334, 8.051, 18.155], [3.578, 10.016, 13.695], [7.426, 4.903, 10.312], [2.64, 3.053, 13.037], [6.846, 6.458, 18.065], [7.389, 10.627, 16.298], [4.844, 3.096, 18.862], [5.306, 9.373, 11.424], [6.39, 9.161, 14.786], [0.298, 0.388, 15.002]]}, "run_times": ["melt and quench of 2 cells with the learned potential PET-MAD, 64 runs (167 atoms): 2,198 to 5,566 s each on 4 vCPUs (AMD EPYC, Intel Xeon).", "r²SCAN relaxation, 126 runs (167 atoms): 464 to 2,508 s each on 16 vCPUs (AMD EPYC, Intel Xeon).", "HSE06 single point, 4 runs (167 atoms): 649 to 1,400 s each on 16 vCPUs (AMD EPYC, Intel Xeon)."]}